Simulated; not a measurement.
{"formula": "Zn2PdO4", "space_group": "P4_122", "property": "spin–orbit splittings at the band edges", "method": {"name": "r²SCAN with spin–orbit coupling", "program": "dft", "known_error": "In our tests on 11 semiconductors with no atom heavier than tellurium, r²SCAN's split-off energies were typically 5% under the measured ones (in Carrier and Wei, arXiv:cond-mat/0403409), while its gaps are usually too narrow, and its spin splittings have had only one test against measurement (Sakano et al., arXiv:1205.3005)."}, "notes": ["The bands, and so the gap, were made self-consistent with spin–orbit coupling, with no atom moved.", "Coordinates of k are in the reciprocal axes of the conventional cell.", "The remaining notes are on the crystal's structure and ground state.", "The gap of an oxide of Zn, Cd, In or tetravalent Sn in r²SCAN is often half the real one."], "caution": "Some of these results are doubtful; see the notes after them.", "values": {"r²SCAN_gap_without_the_coupling_eV": 1.6, "r²SCAN_gap_with_the_coupling_eV": 1.58, "valence_top_at": "near k = (0, 0, 0.33)", "conduction_bottom_at": "near k = (0.5, 0.5, 0.46)", "valence_spin_splitting_meV": 12, "conduction_spin_splitting_meV": 6, "conduction_spin_splitting_coefficient_α_eV_Å": 0.09}, "structure": {"cell": {"a": 6.024, "c": 8.437}, "sites": [["Zn", "4a", 0, 0.2352, 0], ["Zn", "4c", 0.2516, 0.2516, 0.375], ["Pd", "4b", 0.5, 0.2481, 0], ["O", "8d", 0.0186, 0.2616, 0.7541], ["O", "8d", 0.2563, 0.4802, 0.9874]], "relaxed_in": "r²SCAN", "starting_structure": "a calculated one from the Alexandria database"}, "ground_state": {"method": "r²SCAN", "program": "dft", "energy_above_hull_meV_per_atom": 0, "magnetic_order": "none"}, "notes_on_the_results": {"notes": ["r²SCAN's gap with the coupling, 1.58 eV, is well under HSE06's with spin–orbit coupling, 2.87, which can make the spin splittings many times too large.", "Without the coupling, neither edge is a threefold level that lies clear of the other bands, so no split-off energy is given.", "Spins at the valence edge: the band's two branches lie 12 meV apart. The edge lies 0.124 Å⁻¹ from Z, where time reversal makes them meet, and 11 meV higher than the band there. The mean of the two branches is higher at the edge too, and without the coupling the edge already lies 0.12 Å⁻¹ from Z. So it has been moved by something besides the splitting, and no linear coefficient describes it. Close to Z the band's branches part by 2αk, with α of 0.17 eV Å along [0 0 1] and next to nothing across it, which doesn't count as the edge's.", "Spins at the conduction edge: the band's two branches lie 5.8 meV apart. The edge lies 0.031 Å⁻¹ from A, where time reversal makes them meet, and 1.7 meV lower than the band there. Near A they part by 2αk, with a linear coefficient α of 0.09 eV Å along [0 0 1] and next to nothing across it. The spins keep mostly to one axis, along [0 0 1]. Their component along it makes up 100% of their squared length, with each direction of k weighted by its splitting squared. Rashba's pattern makes up 0% of the spins' squared length, with the same weights."]}, "run_times": {"this_property": ["r²SCAN+SOC single point with band energies (28 atoms, 36 k-points, with a search for the band edges over many further k-points): 1.7 min on 16 vCPUs (AMD EPYC)."]}}